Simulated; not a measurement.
{"formula": "Na2LiSb", "space_group": "P6_3/mmc", "property": "relaxed structure and formation energy", "method": {"name": "r²SCAN+rVV10", "program": "dft"}, "notes": ["A learned potential took the relaxation's first steps, and DFT finished it. No distortion of lower symmetry was looked for, except any that an order of spins or orbitals brings, so the crystal may be unstable against one.", "The values with spin–orbit coupling rest on a further run, with no atom moved. All the others leave it out.", "The hull is built from a list of measured and predicted phases of these elements, in the same method. Most of those were relaxed by a learned potential and then loosely by DFT, which in a few left the potential's cell as it was.", "The formation energy is relative to bcc Na, bcc Li and rhombohedral Sb.", "The gap in r²SCAN+rVV10 is typically 20 to 30% too narrow, by our tests.", "With spin–orbit coupling a gap in r²SCAN+rVV10 is usually too narrow, so it needn't be nearer the real one than the gap without."], "structure": {"cell": {"a": 4.957, "c": 9.552}, "sites": [["Na", "4f", "1/3", "2/3", 0.5861], ["Li", "2b", 0, 0, 0.25], ["Sb", "2c", "1/3", "2/3", 0.25]], "relaxed_in": "r²SCAN+rVV10", "before_relaxation": {"source": "a calculated one, made by putting other elements into a structure from the Materials Project or the Crystallography Open Database and relaxing it with the learned potential PET-OMat", "space_group": "P6_3/mmc", "cell": {"a": 4.997, "c": 9.728}, "sites": [["Na", "4f", "1/3", "2/3", 0.5864], ["Li", "2b", 0, 0, 0.25], ["Sb", "2c", "1/3", "2/3", 0.25]]}}, "values": {"formation_energy_eV_per_atom": -0.627, "energy_above_hull_meV_per_atom": 0, "cohesive_energy_eV_per_atom": 2.3, "band_gap_eV": 1.28, "gap_is_direct": true, "least_direct_gap_eV": 1.28, "density_g_per_cm3": 2.85, "volume_Å3_per_atom": 25.41, "magnetic_order": "none", "formation_energy_with_spin_orbit_eV_per_atom": -0.627, "band_gap_with_spin_orbit_eV": 1.1, "least_direct_gap_with_spin_orbit_eV": 1.1, "dimensions_of_bonding": 3, "is_polar": false, "nearest_neighbours_Å": {"Li–Sb": 2.86, "Na–Na": 3.13}, "neighbours": {"Na": "4 Na (1 at 3.13 and 3 at 3.30 Å), 4 Sb (1 at 3.21 and 3 at 3.26 Å) and 3 Li at 3.26 Å", "Li": "3 Sb at 2.86 Å and 6 Na at 3.26 Å", "Sb": "3 Li at 2.86 Å and 8 Na (2 at 3.21 and 6 at 3.26 Å)"}, "lowest_mixture_of_other_formulas": [{"formula": "Na3Sb", "space_group": "P6_3/mmc", "share_of_atoms": 0.5, "formation_energy_eV_per_atom": -0.56, "structure_is_from": "the Materials Project"}, {"formula": "NaLi2Sb", "space_group": "Fm-3m", "share_of_atoms": 0.5, "formation_energy_eV_per_atom": -0.693, "structure_is_from": "the Materials Project"}], "energy_above_that_mixture_meV_per_atom": 0}, "notes_on_the_results": {"notes": ["Another structure of this formula, one built by analogy with a form of KNa₂Sb, in space group Fm-3m, lies 132 meV per atom above the crystal.", "The relaxed crystal is itself among the listed phases, one from OQMD.", "No moments survive from a start with parallel spins.", "The band gap is direct, at Γ."], "on_the_method": {"known_error": "On compounds with a large volume per atom in our tests, it missed measured formation enthalpies by 0.06 eV per atom and volumes by 1.7% on average. Its competing phases and elements may have used any of our builds. Put on one zero, their energies agreed within 0.13 meV per atom in nine of ten, but about one magnetic run in fifty ended in another state."}}, "run_times": {"relaxation_and_ground_state": ["The learned potential PET-MAD, first guess at the structure, which DFT may not use (8 atoms): 12 s on 4 vCPUs (Intel Xeon).", "r²SCAN+rVV10 single point, 3 runs (8 atoms): from 5 s (32 k-points) to 12 s (75 k-points, spin-polarised) on 4 vCPUs (Intel Xeon), summing to 26 s.", "r²SCAN+rVV10 relaxation (8 atoms, 75 k-points, 4 steps): 9 s on 4 vCPUs (Intel Xeon).", "r²SCAN+rVV10 single point with band energies, 2 runs (8 atoms, 75 k-points): 6 s (bands at 3 k-points) and 12 s (bands at 56 k-points) on 4 vCPUs (Intel Xeon).", "r²SCAN+rVV10+SOC single point with band energies (8 atoms, 32 k-points, bands at 10 k-points): 13 s on 4 vCPUs (Intel Xeon).", "r²SCAN+rVV10+SOC single point with band energies (8 atoms, 32 k-points, with a search for the band edges over many further k-points): 11 s on 16 vCPUs (Intel Xeon).", "Together these used 8.1 vCPU-minutes."]}}